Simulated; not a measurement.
{"formula": "Ca5(BO3)3F", "space_group": "Cm", "property": "an insulator's quasiparticle gap, with spin–orbit coupling", "method": {"name": "G₀W₀ with spin–orbit coupling, starting from the crystal as relaxed in r²SCAN", "program": "dft", "run_in": "G₀W₀ from r²SCAN", "as_run": ["G₀W₀ from r²SCAN, by the DFT code, on the structure that r²SCAN relaxed in the DFT code, with the screening's full dependence on frequency and without phonons."], "in_general": "One step of many-body perturbation theory corrects the band edges, usually r²SCAN's. With elements beyond Ni, each then moves as spin–orbit coupling moves it in r²SCAN. Excitons and phonons are left out. On 23 heavy-atom crystals it missed measured gaps by 0.2 eV on average and 0.9 at worst, mostly too wide. Beyond those, CsF's was 0.8 too narrow. Copper's filled d levels make gaps about 1 eV too narrow, probably partly because our basis is incomplete. The DFT code calculates the quasiparticle levels, and r²SCAN's with and without the coupling. Our own scripts extrapolate the first in plane waves and k-points, interpolate them onto the crystal's denser bands, and add the coupling's effect.", "caveats": ["No parameter was fitted to measurement, but r²SCAN is G₀W₀'s usual start here because it came nearest to measured gaps in tests, which may have included this crystal."]}, "notes": ["G₀W₀ from r²SCAN, by the DFT code, on the structure that r²SCAN relaxed in the DFT code, with the screening's full dependence on frequency and without phonons."], "structure": {"cell": {"a": 8.122, "b": 16.041, "c": 3.534, "beta": 100.77}, "sites": [["Ca", "2a", 0, 0, 0], ["Ca", "4b", 0.112, 0.3824, 0.2933], ["Ca", "4b", 0.235, 0.1783, 0.6357], ["B", "2a", 0.3542, 0, 0.6758], ["B", "4b", 0.4194, 0.304, 0.0495], ["O", "2a", 0.1822, 0, 0.5869], ["O", "4b", 0.0569, 0.1453, 0.06], ["O", "4b", 0.2639, 0.3272, 0.8476], ["O", "4b", 0.4321, 0.2282, 0.2368], ["O", "4b", 0.4413, 0.0742, 0.7212], ["F", "2a", 0.7952, 0, 0.3928]], "relaxed_in": "r²SCAN", "starting_structure": "a measured one from the Crystallography Open Database"}, "values": {"band_gap_by_G₀W₀_in_eV": 7.32, "least_direct_gap_by_G₀W₀_in_eV": 7.32, "excess_of_the_least_direct_gap_over_the_band_gap_by_G₀W₀_in_eV": 0}, "notes_on_the_results": {"notes": ["Band gap by G₀W₀: 7.32 eV, direct, at Γ. Other k-points, in another valley or along a flat band, lie so near an edge in energy that whether the gap is direct is too close to tell. Taken at face value, the valence band is 0.04 eV lower at a point near k = (0.33, 0, −0.2) than at Γ. Here k is in the reciprocal axes of the conventional cell. No atom is heavy enough for spin–orbit coupling to matter, so it wasn't calculated.", "In r²SCAN, G₀W₀'s two edge states lie 4.91 eV apart. With bare exact exchange in place of r²SCAN's exchange and correlation they would lie 14.6 eV apart, so screening takes back 7.2 eV. The quasiparticles' weights Z are 0.80 at the top and 0.87 at the bottom.", "Convergence: 24 k-points, with the screening and the empty bands cut off at 100 eV, give an unconverged 6.68 eV. Extrapolating the mesh, from 16 and 24 points, changes that by −0.01 eV. Extrapolating the basis, by runs with harder PAW files and cutoffs of up to 260 eV on a coarser mesh, and by a remainder that is fitted to higher cutoffs in small cells, changes it by +0.65 eV. The numerical error is about ±0.10 eV, mostly from the basis."], "on_the_method": {"caveats": ["The numerical error is about ±0.10 eV, mostly from the basis."], "uncertainty_of_the_calculation": {"band gap": "0.1 eV"}}}, "run_times": {"this_calculation": ["G₀W₀@r²SCAN quasiparticle energies with their ground state, 4 runs (18 atoms): from 8 s (3 k-points, 574 bands, 100 eV screening cutoff) to 39 s (3 k-points, 1,148 bands, 165 eV screening cutoff) on 4 vCPUs (AMD EPYC), summing to 1.7 min.", "G₀W₀@r²SCAN quasiparticle energies with their ground state, 2 runs (18 atoms): 24 s (24 k-points, 574 bands, 100 eV screening cutoff) and 49 s (3 k-points, 2,213 bands, 260 eV screening cutoff) on 16 vCPUs.", "r²SCAN single point with band energies (18 atoms, 48 k-points, bands at 10 k-points): 13 s on 4 vCPUs (AMD EPYC).", "Together these used 27 vCPU-minutes."]}}